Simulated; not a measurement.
{"formula": "Cs4NpO5", "space_group": "I4", "property": "relaxed structure and formation energy", "method": {"name": "r²SCAN+U (U = 1 eV on Np)", "program": "dft", "known_error": "On 18 oxides and halides of Np and Pu in our tests, each left out of the fit of its elements' energies, it missed measured formation enthalpies by 0.04 eV per atom on average, but, partly against estimated enthalpies, it put some halides 0.05 to 0.27 too low."}, "notes": ["A learned potential took the relaxation's first steps, and DFT finished it. No distortion of lower symmetry was looked for, except any that an order of spins or orbitals brings, so the crystal may be unstable against one.", "The values with spin–orbit coupling rest on a further run, with no atom moved and the spins started along c. All the others leave it out.", "The hull is built from a list of measured and predicted phases of these elements, in the same method. Most of those were relaxed by a learned potential and then loosely by DFT, which in a few left the potential's cell as it was.", "The energies of the metals with a U, and of O₂, F₂ and Cl₂, each have a shift that is fitted to measured formation enthalpies.", "A label such as O1 counts that element's sites, in the structure's order.", "The formation energy is relative to bcc Cs, Np's fitted energy and O₂'s fitted energy.", "The moments on neptunium are the spins alone, without the orbital moment, which opposes the spin and is usually as large or larger. The real moments on neptunium, and their order, may be quite different, or they may vanish.", "Neptunium has no stable isotope, so this crystal is radioactive.", "Its gap is called direct or indirect in the zone of the magnetic cell, which is twice as large as the crystal's primitive cell and folds its bands.", "The formation energy isn't corrected for spin–orbit coupling.", "In our tests on NpO₂ and PuO₂, the gap in r²SCAN+U was 0.9 to 1.4 eV too narrow (against the measured gaps in McCleskey et al., J. Appl. Phys. 113, 013515, 2013).", "With spin–orbit coupling a gap in r²SCAN+U is usually too narrow, so it needn't be nearer the real one than the gap without.", "r²SCAN+U can choose the wrong magnetic order, or give one to a crystal that really has none."], "caution": "Some of these results are doubtful; see the notes after them.", "structure": {"cell": {"a": 9.089, "c": 5.835}, "sites": [["Cs", "8c", 0.0981, 0.2994, 0], ["Np", "2a", 0, 0, 0.4773], ["O", "2a", 0, 0, 0.1195], ["O", "8c", 0.0729, 0.2072, 0.4965]], "relaxed_in": "r²SCAN+U (U = 1 eV on Np)", "before_relaxation": {"source": "a calculated one from the Alexandria database", "space_group": "I4", "cell": {"a": 9.215, "c": 5.97}, "sites": [["Cs", "8c", 0.1042, 0.2961, 0], ["Np", "2a", 0, 0, 0.4739], ["O", "2a", 0, 0, 0.1252], ["O", "8c", 0.0702, 0.2072, 0.4955]]}}, "values": {"formation_energy_eV_per_atom": -2.246, "energy_above_hull_meV_per_atom": 54, "band_gap_eV": 2.3, "gap_is_direct": false, "least_direct_gap_eV": 2.32, "density_g_per_cm3": 5.85, "volume_Å3_per_atom": 24.1, "magnetic_order": "antiferromagnetic", "kind_of_order_is_decided_in_this_method": false, "net_moment_μB_per_formula_unit": 0.0, "band_gap_with_spin_orbit_eV": 1.95, "dimensions_of_bonding": 3, "is_polar": true, "nearest_neighbours_Å": {"Np–O": 2.0, "Cs–O": 2.95}, "neighbours": {"Cs": "6 O (5 at 2.95 to 3.06 and 1 at 3.74 Å)", "Np": "5 O (4 at 2.00 and 1 at 2.09 Å) [NpO₅ square pyramid]", "O1": "1 Np at 2.09 Å and 4 Cs at 2.95 Å", "O2": "1 Np at 2.00 Å and 5 Cs (4 at 2.99 to 3.06 and 1 at 3.74 Å)"}, "shortest_distances_of_other_pairs_Å": {"Cs–Np": 3.99}, "lowest_mixture_of_other_formulas": [{"formula": "Cs6NpO6", "space_group": "R-3", "share_of_atoms": 0.65, "formation_energy_eV_per_atom": -2.064, "structure_is_by_analogy": true}, {"formula": "Cs2NpO4", "space_group": "I4/mmm", "share_of_atoms": 0.35, "formation_energy_eV_per_atom": -2.649, "structure_is_from": "the Materials Project"}], "energy_above_that_mixture_meV_per_atom": 23}, "notes_on_the_results": {"notes": ["The lowest orders that were compared lie within 1 meV per magnetic atom of each other, so in this method the crystal would order only below about 10 K, if at all, unless other pairs of spins couple more strongly.", "The crystal lies 54 meV per atom above another structure of this formula, one built by analogy with a form of Tl₄NpO₅, in space group I4/m. That structure has a formation energy of −2.300 eV per atom and 25.8 Å³ per atom, and is listed with 10 atoms in its primitive cell. On its own mesh of k-points, that structure's gap is 2.4 eV in r²SCAN+U (a full calculation may find another magnetic order, and a gap that differs by about 1 eV).", "The relaxed crystal is itself among the listed phases, one from Alexandria.", "The magnetic order is undecided, since the lowest states are too close to rank with confidence.", "The gap depends on the order: in r²SCAN+U and on the same k-points, another state, with a net moment of 1.0 μB per formula unit, has a gap that is 0.17 eV narrower.", "Occupations of the f shells' natural orbitals, out of 1 for each spin, with U = 1 eV on Np: Np, majority 1.00, 0.44 × 2, 0.18, 0.17, 0.14 × 2 and minority 0.32 × 2, 0.16, 0.14, 0.13 × 2, 0.00. These 5f orbitals are found without spin–orbit coupling, which would mix them, so the real states are combinations of them.", "The electrons with a U may settle in several states, and this is the lowest that a search found in this cell."]}, "run_times": {"relaxation_and_ground_state": ["The learned potential PET-OMat, first guess at the structure, which DFT may not use (10 atoms): 9 s on 4 vCPUs (Intel Xeon).", "r²SCAN+U single point, 12 runs: from 9 s (10 atoms, 45 k-points, light settings) to 95 s (20 atoms, 12 k-points, spin-polarised, light settings) on 4 vCPUs (Intel Xeon), summing to 8.8 min.", "r²SCAN+U single point, 3 runs (spin-polarised): from 20 s (10 atoms, 45 k-points) to 3.0 min (20 atoms, 96 k-points) on 16 vCPUs (Intel Xeon), summing to 4.0 min.", "r²SCAN+U search for the lowest filling of the orbitals, 2 runs (spin-polarised, light settings): 55 s (20 atoms, 6 k-points) and 2.2 min (10 atoms, 3×3×3 k-mesh) on 4 vCPUs (Intel Xeon).", "r²SCAN+U relaxation (10 atoms, 45 k-points, spin-polarised, 8 steps): 56 s on 16 vCPUs (Intel Xeon).", "r²SCAN+U single point with band energies, 4 runs (20 atoms, spin-polarised): from 46 s (18 k-points, bands at 13 k-points) to 4.0 min (96 k-points, bands at 90 k-points) on 16 vCPUs (Intel Xeon), summing to 11 min.", "r²SCAN+U+SOC single point with band energies, 2 runs (20 atoms, 18 k-points): 1.9 min (bands at 13 k-points) and 29 min (with a search for the band edges over many further k-points) on 16 vCPUs (AMD EPYC).", "Together these used 13 vCPU-hours."]}}